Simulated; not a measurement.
{"formula": "La2RuCu", "space_group": "P2_1/m", "property": "Mössbauer parameters", "of": {"nucleus": "99Ru"}, "method": {"name": "r²SCAN", "program": "dft", "known_error": "In our tests its isomer shifts missed 11 measured ones by 0.06 mm/s on average, of a range of 1.9."}, "notes": ["The parameters are for atoms at rest. Velocities are for the γ ray of 89.4 keV. The coupling is eQVzz, for the excited level's tabulated quadrupole moment Q of +231 mb (Stone, IAEA, INDC(NDS)-0833, 2021).", "The isomer shift is against Ru metal, from the density at the nucleus by a straight line that is fitted to the measured shifts of 11 sites. Four of those are complex ions, which we calculated in salts of our own choice. We haven't compared this nucleus's calculated couplings with measured ones."], "caution": "The crystal's structure or ground state is in some doubt; see the notes after the results.", "values": {"sites": {"Ru": {"isomer_shift_mm_per_s": 0.13, "quadrupole_coupling_mm_per_s": -0.51, "Vzz_1e21_V_per_m2": -6.52, "asymmetry": 0.44, "Vzz_axis": "at 50° to its shortest bond (to Cu)"}}}, "structure": {"cell": {"a": 6.143, "b": 4.125, "c": 8.073, "beta": 109.17}, "sites": [["La", "2e", 0.2257, 0.25, 0.4441], ["La", "2e", 0.2261, 0.25, 0.9171], ["Ru", "2e", 0.6607, 0.25, 0.2832], ["Cu", "2e", 0.6397, 0.25, 0.7867]], "relaxed_in": "r²SCAN", "starting_structure": "a calculated one from the Open Quantum Materials Database"}, "ground_state": {"method": "r²SCAN", "program": "dft", "energy_above_hull_meV_per_atom": 20, "magnetic_order": "none"}, "notes_on_the_results": {"notes": ["By Löwdin's projections, Ru's d orbitals hold 7.61 electrons, and dxy + dx²−y² − (dxz + dyz)/2 − dz² is +0.03, with z along the axis of Vzz. These counts move charge from anions to cations, so they compare only between sites with like neighbours, and to about 0.03 electron. A positive imbalance makes Vzz more positive, but uneven p orbitals, which aren't counted, often outweigh it.", "The remaining notes are on the crystal's structure and ground state.", "Learned potentials relaxed some other structures of this formula and put them higher, and DFT didn't calculate them, so one may still be lower."]}, "run_times": {"this_property": ["r²SCAN single point with electric field gradients, 2 runs (8 atoms): 26 s (972 k-points) and 43 s (1,960 k-points) on 16 vCPUs (AMD EPYC).", "r²SCAN single point (8 atoms, 480 k-points): 24 s on 16 vCPUs (AMD EPYC).", "Together these used 25 vCPU-minutes."]}}